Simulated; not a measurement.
{"title": "A matched pair for the selective deposition of Mo: MoCl₅, with no inhibitor, on oxidised Cu and on SiO₂", "precursor": "MoCl₅ [molybdenum pentachloride]", "co-reactant": "H₂ [hydrogen]", "series": ["Selective deposition: MoCl₅ [molybdenum pentachloride], with no inhibitor, on two surfaces. The first is each member in turn, and the second is amorphous SiO₂ with 4.1 OH per nm²", "Selective deposition: each precursor, with no inhibitor, on two surfaces. The first is Cu₂O(100) with 5.6 bridging OH per nm² (a model of copper's native oxide), and the second is amorphous SiO₂ with 4.1 OH per nm²"], "method": "Plane-wave PAW DFT, on periodic slabs. Learned potentials quenched any glass and proposed the poses and paths, and r²SCAN+rVV10 refined the lowest, so it gives the structures, bond lengths and charges. The other functionals' energies are single points on those structures, with hybrids only where the slab has a gap. A lower pose or path may exist, and only a few sorts of first reaction were searched.", "known_errors": "Such calculations failed our test of whether they predict a measured selectivity. A kinetic rule, which we fixed beforehand, turned their energies into a call of growth on one surface, on the other, or with no selectivity. It was right for 22 of 50 published cases (44%), where always saying “no selectivity” is right for 25. Of the 25 selective cases it got 6 and had 3 backwards, and it called 9 of the other 25 selective. Where all the functionals agreed it was right for 19 of 38. On 24 further cases it got 11, as does that same guess. This tests the slabs, the energies and that rule together, and says nothing of any one energy's accuracy. The simpler comparisons of rates that are given here weren't tested themselves, and neither they nor the methods' agreement should be read as a forecast of whether or where a film grows. Each surface is one small, ideal patch, which is taken to stay as it is. A rate is that of the most reactive site that was found, however scarce, so a face with few such sites can seem as reactive as one with many. Steps, grain boundaries, dirt, later reactions, the precursor's decomposition in the gas and the growth of nuclei are left out, so a ratio of first steps' rates isn't a film's selectivity. This method's transition states missed our check against measurements: r²SCAN+rVV10 put 18 of 19, mostly of small molecules on silicon and metals, lower against the gas than experiments do, and was off by 0.38 eV on average (76% of their mean size, or 3.7 decades in a rate at 250 °C), and rev-vdW-DF2 by 0.30 eV (59%). A second check judged r²SCAN+rVV10's mean errors by pass marks that we fixed beforehand. Its measurements are mostly of small molecules, and its desorptions mostly of weakly bound ones, near 200 K. The 55 free-energy barriers to desorption from metals were 22% off, mostly too high, which passes, but is no better than guessing one value for all (rev-vdW-DF2 was 30% off, mostly too low, and misses). Without Au and Ag r²SCAN+rVV10's error is 32%, which would miss. The 31 on bare oxides and graphite were 18% off, which passes (rev-vdW-DF2 was 29% off, and misses). The 20 prefactors of desorption were 1.5 decades off, mostly too high, which only just passes, but is no better than guessing one value for all. The 16 free-energy barriers to a first reaction on metals were 26% off, mostly too low, which misses (rev-vdW-DF2 was 26% off, mostly too low, and misses). The 14 free-energy barriers to a layer's decomposition on metals were 51% off, mostly too high, which misses, and is no better than guessing one value for all (rev-vdW-DF2 was 50% off, and misses). The worst was four times too high, in a perfect layer that left its fragments no free site, and 3 more layers gave no value. The 10 chances that a precursor reacts at a collision were 4.2 decades off, too high in 8, which misses, and is no better than guessing one value for all (rev-vdW-DF2 was 4.0 decades off, too high in 8, and misses). About half of those references are our estimates from the dose that saturates a face, whereas the calculation is for its best site. The 12 chances that H₂ or CH₄ reacts at a collision with a metal were 1.6 decades off, too high in 12, which passes (rev-vdW-DF2 was 1.0 decades off, too high in 10, and passes). The 43 full layers' densities were 27% off, which misses. On metals the outcome was right for 42 of 43 molecules that react on heating, and 18 of 27 that leave whole, which misses. Another 5 of its slowest cases hadn't ended. No rate was checked for a precursor of Mo, Ru or Hf, on a native oxide, or for any precursor on a layer. The SiO₂ slab isn't in its lowest form. The values here count from the slab as it was prepared, unless they say otherwise.", "definitions": "Energies are electronic ones, in eV, with no zero-point term. A binding energy, a top and a reaction energy count from the surface and the molecule apart, and are negative where they lie lower. A reaction's top is its highest saddle, or what stands in for one, and its products may lie higher still. Its barrier is that top above the whole molecule's bound state, as it's given. No barrier was searched between that state and the gas or a path's start, so the desorption barrier is taken as the binding's size. A reaction's values are those of the site where its path was followed, and its product may lie lower at another. A table of the fastest reaction's rates takes each method's own fastest at each temperature. A star marks what is bound to the surface, and ·H a molecule or ligand that has taken up a hydrogen.", "rates": {"about": "Rates are by transition-state theory, from each named method's energies on r²SCAN+rVV10's structures, with a value for each temperature. The spread is the range of the methods' logarithms. rev-vdW-DF2 and optB88-vdW are close kin, so their agreement shows little. Gases are ideal, with their translation, rigid rotation, symmetry number and spin. Calculated vibrations are r²SCAN+rVV10's harmonic ones, of the whole molecule and of the surface's light atoms that it engages. A small imaginary one counts as real, and any under 50 cm⁻¹ is raised to that. Estimated vibrations come from a rule of ours, which turns a gas's rigid motions into soft vibrations and is fitted to calculated ones, so their prefactors are only typical ones. On 919 calculated states, most of them outside that fit, it misses the free energy's thermal part by 12% on average (about 13-fold in a rate at 280 °C), and by far more with bulky ligands, so it's shifted to match a like calculated state where there is one. Where H₂ meets a precursor's fragment, the estimate for a top or an added product is instead the median of the like calculated ones, which misses those by 7% on average. Every site is taken to cover 0.2 nm², to match the calculated one, to ignore its neighbours and to trap each molecule that strikes it while it's empty. Desorption follows from that by detailed balance. “At once” marks a constant over kT/h, about 10¹³ s⁻¹, where this theory fails and no spread is given. A reaction's rate is how fast an unreacted site is converted for good, if that were its only reaction. A product can fall back until its by-product leaves, or until a further step uses it up, which is assumed to take a second. Only the time that a site spends unreacted is counted, so a rate can exceed that step's. The rate includes the wait for a molecule, so it can't exceed the collisions, and methods that all reach that limit may still differ on the barrier. Tunnelling, other conformers and a weakly bound molecule's free gliding are left out, so the spread isn't the whole error. These are single steps on an ideal face, and not rates of growth.", "celsius": [250, 400, 550], "pressures_Pa": {"precursor": 10, "co-reactant": 100}}, "surfaces": {"oxidised Cu": {"is": "Cu₂O(100) with 5.6 bridging OH per nm² (a model of copper's native oxide)", "note": "A real native oxide is disordered, can have Cu(II) at its top, and has the metal beneath it. This slab has none of those, and no Cu that lacks a bond.", "slab's_band_edges_from_the_vacuum_eV": {"r²SCAN+rVV10": {"highest_filled": -4.16, "lowest_empty": -3.0}, "HSE06-D3(BJ)": {"highest_filled": -4.9, "lowest_empty": -2.51}}}, "SiO₂": {"is": "amorphous SiO₂ with 4.1 OH per nm²", "note": "This is one patch of 1.5 nm² of one glass, whose sites differ from each other and from other patches'. It has strained small rings, and hollows about 5 Å deep.", "slab's_band_edges_from_the_vacuum_eV": {"r²SCAN+rVV10": {"highest_filled": -8.15, "lowest_empty": -1.93}, "HSE06-D3(BJ)": {"highest_filled": -9.09, "lowest_empty": -1.75}}}}, "precursor_on_the_clean_surfaces": {"oxidised Cu": {"cell": "1.43 nm², 120 atoms before the gas, 1×1 k-points and 540 eV", "doubts": ["Some of these results are doubtful; see the notes after them."], "whole_molecule": {"held_by": "1 bond between its Mo and the face's O, 1 bond between its Cl and the face's Cu and 2 hydrogen bonds between its Cl and the face's H", "shortest_distances_Å": {"its Mo to the face's O": 2.02, "its Cl to the face's Cu": 2.34, "its Cl to the face's H": 2.41}, "its_most_stretched_bond": "Mo–Cl, by 8%", "bader_charge_of_the_bound_molecule_e": -0.99, "binding_energy_eV": {"r²SCAN+rVV10": -2.88, "rev-vdW-DF2": -1.85, "optB88-vdW": -2.1, "HSE06-D3(BJ)": -2.59, "spread": "1.03 eV (36%)"}, "vibrations": "calculated", "desorption": {"log10_prefactor_per_second_at_400_C": 17.3, "log10_rate_constant_per_second": {"r²SCAN+rVV10": [-9.3, -3.3, 0.4], "rev-vdW-DF2": [0.6, 4.4, 6.7], "optB88-vdW": [-1.7, 2.5, 5.2], "HSE06-D3(BJ)": [-6.5, -1.2, 2.1], "spread": [9.9, 7.7, 6.3]}}}, "fastest_reaction_by_r²SCAN+rVV10_at_400_C": {"equation": "O–H* + MoCl₅ → O–MoCl₄* + HCl", "sort": "exchange of its Cl with the face's O–H", "lengths_at_its_top_Å": {"O–H, parting": 1.51, "H–Cl, forming": 1.38, "Mo–O, forming": 1.98}, "reaction_energy_with_the_by_product_in_the_gas_eV": {"r²SCAN+rVV10": -2.29, "rev-vdW-DF2": -1.66, "optB88-vdW": -1.86, "HSE06-D3(BJ)": -2.23, "spread": "0.63 eV (28%)"}, "desorption_barrier_of_the_by_product_eV": {"r²SCAN+rVV10": 0.49, "rev-vdW-DF2": 0.36, "optB88-vdW": 0.42, "HSE06-D3(BJ)": 0.43, "spread": "0.13 eV (27%)"}, "vibrations": "calculated", "log10_prefactor_per_second_at_400_C": 13.6, "notes_on_the_results": {"doubts": ["A path with a saddle 0.15 eV lower was passed over, for its poorer product or its other stages."]}}, "log10_rate_of_the_fastest_reaction_per_site_per_second": {"r²SCAN+rVV10": [4.1, 4.1, 4.0], "rev-vdW-DF2": [4.1, 4.1, 4.0], "optB88-vdW": [4.1, 4.1, 4.0], "HSE06-D3(BJ)": [4.1, 4.1, 4.0], "spread": [0.0, 0.0, 0.0]}, "other_reactions": [{"equation": "MoCl₅ → MoCl₄* + Cl*", "doubts": ["Some of these results are doubtful; see the notes after them."], "notes_on_the_results": {"doubts": ["At 400 °C its product mostly falls back.", "Another proposed path, which might be lower, came to nothing in DFT.", "The total spin changes on its way, and that crossing wasn't calculated.", "Its product is only a shoulder just past the saddle, and no settled form of it was found."]}}], "notes_on_the_results": {"doubts": ["The face has rearranged under the bound molecule, in that 1 of its Cu–O bonds parted. The binding includes that, and no barrier to it was searched for.", "In r²SCAN+rVV10 both the bound molecule and the face have gained spin, so an electron has probably moved between them, and the binding includes that."]}}, "SiO₂": {"cell": "1.45 nm², 101 atoms before the gas, 1×1 k-points and 540 eV", "whole_molecule": {"held_by": "1 bond between its Mo and the face's O and 1 hydrogen bond between its Cl and the face's H", "shortest_distances_Å": {"its Mo to the face's O": 2.28, "its Cl to the face's H": 2.11}, "bader_charge_of_the_bound_molecule_e": -0.04, "binding_energy_eV": {"r²SCAN+rVV10": -1.08, "rev-vdW-DF2": -0.9, "optB88-vdW": -1.18, "HSE06-D3(BJ)": -1.15, "spread": "0.28 eV (26%)"}, "vibrations": "calculated", "desorption": {"log10_prefactor_per_second_at_400_C": 17.6, "log10_rate_constant_per_second": {"r²SCAN+rVV10": [8.3, 10.4, 11.7], "rev-vdW-DF2": [10.0, 11.7, 12.8], "optB88-vdW": [7.4, 9.7, 11.1], "HSE06-D3(BJ)": [7.6, 9.9, 11.3], "spread": [2.6, 2.0, 1.7]}}}, "fastest_reaction_by_r²SCAN+rVV10_at_400_C": {"equation": "O–H* + MoCl₅ → O–MoCl₄* + HCl", "doubts": ["Some of these results are doubtful; see the notes after them."], "sort": "exchange of its Cl with the face's O–H", "lengths_at_its_top_Å": {"O–H, parting": 1.83, "H–Cl, forming": 1.31, "Mo–O, forming": 1.96}, "reaction_energy_with_the_by_product_in_the_gas_eV": {"r²SCAN+rVV10": -0.2, "rev-vdW-DF2": -0.15, "optB88-vdW": -0.4, "HSE06-D3(BJ)": -0.35, "spread": "0.25 eV (125%)"}, "the_same_with_the_product_settled_to_a_lower_form_which_the_rates_do_not_use_eV": {"r²SCAN+rVV10": -0.67, "rev-vdW-DF2": -0.5, "optB88-vdW": -0.65, "HSE06-D3(BJ)": -0.72, "spread": "0.22 eV (33%)"}, "desorption_barrier_of_the_by_product_eV": {"r²SCAN+rVV10": 0.34, "rev-vdW-DF2": 0.31, "optB88-vdW": 0.4, "HSE06-D3(BJ)": 0.37, "spread": "0.09 eV (26%)"}, "vibrations": "calculated", "log10_prefactor_per_second_at_400_C": 13.3, "notes_on_the_results": {"doubts": ["Another proposed path, which might be lower, came to nothing in DFT."]}}, "log10_rate_of_the_fastest_reaction_per_site_per_second": {"r²SCAN+rVV10": [3.1, 2.3, 1.8], "rev-vdW-DF2": [2.2, 1.6, 1.2], "optB88-vdW": [4.1, 3.7, 3.1], "HSE06-D3(BJ)": [3.8, 3.0, 2.4], "spread": [1.9, 2.1, 1.9]}, "other_reactions": [{"equation": "MoCl₅ → MoCl₄* + Cl*", "no_result": "DFT followed it, but its top, its product or its rate was unsound, so its values are left out. As calculated it wasn't clearly faster than those that are given, though it might be."}]}}, "co_reactant_on_the_clean_surface": {"oxidised Cu": {"cell": "1.43 nm², 120 atoms before the gas, 1×1 k-points and 540 eV", "whole_molecule": {"held_by": "no bond or hydrogen bond, going by distances", "shortest_distances_Å": {"its H to the face's Cu": 3.04}, "bader_charge_of_the_bound_molecule_e": -0.01, "binding_energy_eV": {"r²SCAN+rVV10": -0.09, "rev-vdW-DF2": -0.07, "optB88-vdW": -0.09, "HSE06-D3(BJ)": -0.1, "spread": "0.03 eV"}, "vibrations": "calculated", "desorption": {"log10_prefactor_per_second_at_400_C": 12.0, "log10_rate_constant_per_second": {"r²SCAN+rVV10": [12.3, 12.2, 12.2], "rev-vdW-DF2": [12.4, 12.4, 12.3], "optB88-vdW": [12.2, 12.2, 12.2], "HSE06-D3(BJ)": [12.1, 12.1, 12.1], "spread": [0.3, 0.3, 0.2]}}}, "fastest_reaction_by_r²SCAN+rVV10_at_400_C": {"equation": "OH* + H₂ → H* + H₂O", "sort": "condensation of its H–H with the face's O–H group", "lengths_at_its_top_Å": {"H–H, parting": 0.88, "H–O, forming": 1.52, "Cu–H, forming": 1.6}, "barrier_eV": {"r²SCAN+rVV10": 1.02, "rev-vdW-DF2": 1.06, "optB88-vdW": 1.12, "HSE06-D3(BJ)": 1.07, "spread": "0.10 eV (10%)"}, "reaction_energy_with_the_by_product_in_the_gas_eV": {"r²SCAN+rVV10": 0.1, "rev-vdW-DF2": 0.08, "optB88-vdW": 0.18, "HSE06-D3(BJ)": 0.02, "spread": "0.16 eV (160%)"}, "desorption_barrier_of_the_by_product_eV": "The products lie under 0.1 eV higher apart than where the path ended, which may be a strained state.", "vibrations": "calculated", "log10_prefactor_per_second_at_400_C": 10.4}, "log10_rate_of_the_fastest_reaction_per_site_per_second": {"r²SCAN+rVV10": [-5.2, -3.1, -1.7], "rev-vdW-DF2": [-5.8, -3.5, -2.1], "optB88-vdW": [-6.1, -3.8, -2.3], "HSE06-D3(BJ)": [-5.5, -3.3, -2.0], "spread": [0.9, 0.7, 0.6]}, "other_reactions": [{"equation": "H₂ → H* + H*", "doubts": ["Some of these results are doubtful; see the notes after them."], "notes_on_the_results": {"doubts": ["At 400 °C its product mostly falls back.", "A stretch of its way has no located saddle, and a higher one may lie there.", "A path with a saddle 0.29 eV lower was passed over, for its poorer product or its other stages."]}}]}}, "co_reactant_on_what_the_precursor_leaves_at_250_C": {"oxidised Cu": {"the_fragment": "It's the product of O–H* + MoCl₅ → O–MoCl₄* + HCl. The fragment is taken as given. By r²SCAN+rVV10 at 250 °C and 10 Pa it forms at 10^4.1 s⁻¹ for each site. An atom that is called the face's may be the fragment's.", "cell": "1.43 nm², 124 atoms before the gas, 1×1 k-points and 540 eV", "whole_molecule": {"held_by": "no bond or hydrogen bond, going by distances", "shortest_distances_Å": {"its H to the face's Mo": 2.26}, "bader_charge_of_the_bound_molecule_e": 0.02, "binding_energy_eV": {"r²SCAN+rVV10": -0.13, "rev-vdW-DF2": -0.03, "optB88-vdW": -0.06, "HSE06-D3(BJ)": -0.1, "spread": "0.10 eV (77%)"}, "vibrations": "calculated", "desorption": {"log10_rate_constant_per_second": {"r²SCAN+rVV10": ["at once", "at once", "at once"], "rev-vdW-DF2": ["at once", "at once", "at once"], "optB88-vdW": ["at once", "at once", "at once"], "HSE06-D3(BJ)": ["at once", "at once", "at once"]}}}, "fastest_reaction_by_r²SCAN+rVV10_at_400_C": {"equation": "MoCl₄* + H₂ → MoHCl₃* + HCl", "sort": "transfer of its hydrogen to the fragment's Cl", "lengths_at_its_top_Å": {"H–H, parting": 1.05, "H–Cl, forming": 1.49, "Mo–H, forming": 1.79}, "barrier_eV": {"r²SCAN+rVV10": 1.21, "rev-vdW-DF2": 1.18, "optB88-vdW": 1.21, "HSE06-D3(BJ)": 1.19, "spread": "0.03 eV (2%)"}, "reaction_energy_with_the_by_product_in_the_gas_eV": {"r²SCAN+rVV10": 1.4, "rev-vdW-DF2": 1.31, "optB88-vdW": 1.37, "HSE06-D3(BJ)": 1.3, "spread": "0.10 eV (7%)"}, "desorption_barrier_of_the_by_product_eV": {"r²SCAN+rVV10": 0.36, "rev-vdW-DF2": 0.24, "optB88-vdW": 0.3, "HSE06-D3(BJ)": 0.34, "spread": "0.12 eV (33%)"}, "vibrations": "calculated", "log10_prefactor_per_second_at_400_C": 11.5, "notes_on_the_results": {"doubts": ["A path with a saddle 0.22 eV lower was passed over, for its poorer product or its other stages."]}}, "log10_rate_of_the_fastest_reaction_per_site_per_second": {"r²SCAN+rVV10": [-7.3, -4.8, -3.2], "rev-vdW-DF2": [-7.6, -5.2, -3.6], "optB88-vdW": [-7.7, -5.2, -3.6], "HSE06-D3(BJ)": [-7.1, -4.8, -3.2], "spread": [0.6, 0.4, 0.4]}}}, "comparison": {"about": "These are calculated steps on ideal slabs, and no forecast of whether or where a film grows, even where the methods agree. A rule that we built on such steps called 22 of 50 published cases of selective deposition rightly (44%), where always saying “no selectivity” gets 25. What follows comes from the same states as the rates above. The precursor's uptake is how often an empty site gains it for at least a second. Where the bound molecule stays that long, every collision is assumed to count, less any that a calculated saddle before that state turns back. Otherwise it's the collisions times the chance of its likeliest reaction that leaves its central atom there. It has a range where a product can fall back or carry that atom off, or where the whole molecule, if it ignored its neighbours, would fill most sites but leaves within a second, as the further step that uses that state up takes a second or no time. Where r²SCAN+rVV10 has a by-product leave within that second, its calculated exit is the further step, and gives no range.", "log10_of_the_precursor's_uptake_on_oxidised Cu_over_that_on_SiO₂": {"r²SCAN+rVV10": [1.0, 1.8, 2.2], "rev-vdW-DF2": [2.0, 2.5, 2.8], "optB88-vdW": [0.0, 0.4, 1.0], "HSE06-D3(BJ)": [0.3, 1.1, 1.6], "spread": [2.0, 2.1, 1.8]}, "at_400_C": "By r²SCAN+rVV10, on oxidised Cu the precursor binds by 2.9 eV and stays, and is assumed to be taken up at every collision, which is an upper limit, as any barrier on its way in is left out. On oxidised Cu the face has to rearrange to reach its bound state. On SiO₂ the precursor is taken up by reacting (O–H* + MoCl₅ → O–MoCl₄* + HCl), at about 10^2 s⁻¹. On SiO₂ that reaction may have an easier way than the one that is given, so the rate may be too low. Its calculated uptake is at least tenfold faster on oxidised Cu by r²SCAN+rVV10, rev-vdW-DF2 and HSE06-D3(BJ), but within tenfold on the two by optB88-vdW. It's over 1 s⁻¹ on both by all 4 methods."}, "run_times": {"about": "Measured hours of all the calculations that this pair draws on, most of which other records share. A card is a GPU.", "programs": ["dft", "dft", "PET-MAD-S 1.6.0", "simple-dftd3 1.7"], "r²SCAN+rVV10": {"core_hours": 764.74}, "rev-vdW-DF2": {"core_hours": 21.3}, "optB88-vdW": {"core_hours": 18.48}, "HSE06-D3(BJ)": {"core_hours": 20.4, "card_hours": 0.19}, "ωB97M-V": {"core_hours": 2.57}, "searches, and other runs": {"core_hours": 134.74, "card_hours": 0.12}}}